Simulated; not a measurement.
{"formula": "CoPtO2", "space_group": "R-3m", "property": "lattice thermal conductivity", "of": {"temperature_K": 300}, "method": {"name": "the phonons' Boltzmann equation with three-phonon, four-phonon and isotope scattering but none by electrons, and wave-like tunnelling between branches, on forces from r²SCAN+U", "program": "The DFT code, phono3py 4.13 and FourPhonon 1.3, with our own scripts for the force constants", "known_error": "In our test on six metals, against the lattice's part in published calculations that have the electrons' scattering, three came within 15% and three were about 2 to 4 times too high, and four carbides and nitrides that we checked for their high values were 4 to 9 times too high."}, "notes": ["The crystal is taken as perfectly ordered, and any mixing of its elements on one kind of site, as in a solid solution, would usually lower the conductivity, and greatly if their masses differ widely.", "The conductivity is a mean over directions, for the perfect lattice as it is at 0 K, whether or not that survives to this temperature.", "The force constants were fitted to the forces in 108 randomly displaced supercells, without the long-range forces of Born charges, which need a gap.", "The strongest bonds set the cubic forces' share, which says little of a loosely held atom.", "The carriers' medians are weighted by the heat that each mode carries, and that of the free path needn't be the product of the other two. These medians follow whichever modes still carry the heat, so more scattering can raise them.", "Branches are counted from the lowest at each wavevector.", "The phonons' mesh has 3,969 wavevectors, and a listed mode's share of the heat is that of all its equivalent wavevectors together. The modes nearest Γ also stand for the longer waves that the mesh misses, so their shares, and those of the lowest frequencies, depend on the mesh.", "The grains' walls are taken to scatter every phonon.", "The heat capacity and the diffusivity too are the vibrations' alone.", "The supercells' electrons are smeared by 0.2 eV, which weakens any anomaly that comes from the Fermi surface.", "Wavevectors q are in the reciprocal axes of the conventional cell.", "The values leave out spin–orbit coupling."], "caution": "The crystal's structure or ground state is in some doubt; see the notes after the results.", "structure": {"cell": {"a": 2.825, "c": 17.808}, "sites": [["Co", "3a", 0, 0, 0], ["Pt", "3b", 0, 0, 0.5], ["O", "6c", 0, 0, 0.3879]], "relaxed_in": "r²SCAN+U (U = 2.3 eV on Co)", "starting_structure": "a calculated one from the Materials Project"}, "values": {"conductivity_W_per_m_K": 130, "conductivity_by_axis_W_per_m_K": {"a": 130, "b": 130, "c": 140}, "isotopically_pure_conductivity_W_per_m_K": 130, "conductivity_in_100_nm_grains_W_per_m_K": 47, "lattice_thermal_diffusivity_mm2_per_s": 47, "isochoric_heat_capacity_MJ_per_m3_K": 2.8, "heat_carriers": {"median_free_path_nm": 180, "median_speed_km_per_s": 3.5, "median_lifetime_ps": 54, "percent_of_heat_capacity_that_carries_half_the_heat": 3.2}, "frequency_below_which_heat_is_carried_cm-1": {"50%": 107, "90%": 293}, "percent_of_heat_by_frequency_cm-1": {"0 to 50": 18, "50 to 100": 28, "100 to 150": 19, "150 to 200": 10, "200 to 250": 10, "250 to 300": 7, "300 to 350": 4, "over 350": 5}, "percent_of_heat_by_branch": {"1": 20, "2": 22, "3": 21, "4": 17, "5": 12, "6": 5, "7 to 12": 1}, "modes_that_carry_the_most_heat": [{"branch": 1, "at": "q = (1/21, 0, 0)", "equivalent_wavevectors": 6, "frequency_cm-1": 18, "speed_km_per_s": 2.8, "lifetime_ps": 2100, "percent_of_heat": 3.7}, {"branch": 2, "at": "q = (0, 0, 1/3)", "equivalent_wavevectors": 2, "frequency_cm-1": 18, "speed_km_per_s": 2.9, "lifetime_ps": 3900, "percent_of_heat": 2.6}, {"branch": 1, "at": "q = (0, 0, 1/3)", "equivalent_wavevectors": 2, "frequency_cm-1": 18, "speed_km_per_s": 2.9, "lifetime_ps": 3900, "percent_of_heat": 2.6}, {"branch": 3, "at": "q = (0, 0, 1/3)", "equivalent_wavevectors": 2, "frequency_cm-1": 48, "speed_km_per_s": 7.6, "lifetime_ps": 430, "percent_of_heat": 1.9}, {"branch": 3, "at": "q = (1/21, 0, 1/3)", "equivalent_wavevectors": 6, "frequency_cm-1": 55, "speed_km_per_s": 6.7, "lifetime_ps": 210, "percent_of_heat": 1.8}, {"branch": 3, "at": "q = (0, 1/21, 1/3)", "equivalent_wavevectors": 6, "frequency_cm-1": 56, "speed_km_per_s": 6.6, "lifetime_ps": 190, "percent_of_heat": 1.6}, {"branch": 3, "at": "q = (1/21, 1/21, 1/3)", "equivalent_wavevectors": 12, "frequency_cm-1": 71, "speed_km_per_s": 5.2, "lifetime_ps": 130, "percent_of_heat": 1.1}, {"branch": 3, "at": "q = (1/21, 1/21, 2/3)", "equivalent_wavevectors": 12, "frequency_cm-1": 102, "speed_km_per_s": 5.6, "lifetime_ps": 120, "percent_of_heat": 1.1}], "heat_capacity_weighted_anharmonic_linewidth_percent_of_frequency": 0.23, "cubic_forces_at_classical_thermal_displacements_percent_of_harmonic": 11, "four_phonon_percent_of_heat_carrying_phonons_scattering": 9, "tunnelling_percent_of_conductivity": 0}, "ground_state": {"method": "r²SCAN+U", "program": "dft", "energy_above_hull_meV_per_atom": 0, "magnetic_order": "none"}, "notes_on_the_results": {"notes": ["In r²SCAN+U the crystal has no gap, or one of under 0.1 eV. Heat that electrons carry, which is most of a good metal's, is left out, and so is their scattering of phonons. In our test, InAs, InSb and black phosphorus, whose calculated gaps are under 0.1 eV, came within 13% of their measured conductivities. Cu, TiC and θ-TaN came within 15% of the lattice's part in published calculations that have that scattering, but W was 4 times as high. Al was about 2 to 3.5 times as high as published even without it.", "The conductivity would be 17% higher without four-phonon scattering, and 7% lower in the relaxation-time approximation.", "Our own correction for the longest sound waves, which phono3py's mesh samples poorly, gives 8% of the conductivity.", "A separate calculation of its harmonic spectrum, by frozen waves, found no imaginary mode at its own wavevectors.", "The remaining notes are on the crystal's structure and ground state.", "The crystal comes out as a metal with its U, which suits insulators: a U favours moments, and an order of charges or orbitals that would open a gap can be missed."]}, "run_times": {"this_property": ["Drawing of randomly displaced supercells: 1 s on 4 vCPUs (Intel Xeon).", "r²SCAN+U single point, 92 runs: from 16 s (20 atoms, 80 k-points) to 2.4 min (32 atoms, 140 k-points) on 16 vCPUs, summing to 65 min.", "r²SCAN+U single point, 20 runs: from 42 s (16 atoms, 100 k-points) to 3.0 min (20 atoms, 72 k-points) on 4 vCPUs, summing to 30 min.", "phono3py and FourPhonon, phonon Boltzmann transport with three-phonon scattering and randomly sampled four-phonon processes, after a fit of force constants to given forces (4 atoms, 3,969 three-phonon q-points): 4.5 min on 16 vCPUs (Intel Xeon).", "Together these used 20 vCPU-hours."]}}